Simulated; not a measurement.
{"formula": "Sc3Pd", "space_group": "Immm", "property": "electric field gradients and quadrupole couplings", "method": {"name": "r²SCAN", "program": "our DFT code", "known_error": "In our tests on 74 crystals, 83 quadrupole couplings of various elements lay typically 10% from the measured ones, and within 25% four times in five, though small ones can be far off."}, "notes": ["The gradients are for atoms at rest. Vzz is the tensor's principal value of largest size. A coupling is the size of eQVzz/h, for the isotope's tabulated quadrupole moment Q (Stone, IAEA, INDC(NDS)-0833, 2021). A site's number counts its element's sites in the structure's order.", "The gradient at Pd is what is left of large parts that cancel. In our repeats of gradients over 0.3 × 10²¹ V/m² that passed our other checks, our DFT code's and VASP's sizes differed by over a quarter at 3 of 36 sites of Pd and 12 of 55 of Pt."], "caution": "Some of these results are doubtful; see the notes after them.", "structure": {"cell": {"a": 3.44, "b": 4.887, "c": 10.04}, "sites": [["Sc", "2a", 0, 0, 0], ["Sc", "4j", 0.5, 0, 0.2899], ["Pd", "2c", 0.5, 0.5, 0]], "relaxed_in": "r²SCAN", "starting_structure": "a calculated one from the Alexandria database"}, "values": {"sites": {"Sc1": {"Vzz_1e21_V_per_m2": -1.08, "asymmetry": 0.89, "Vzz_axis": "along b", "isotope": "45Sc", "quadrupole_coupling_size_MHz": 5.74, "highest_NQR_line_MHz": 1.13}, "Sc2": {"Vzz_1e21_V_per_m2": 3.66, "asymmetry": 0.38, "Vzz_axis": "along b", "isotope": "45Sc", "quadrupole_coupling_size_MHz": 19.5, "highest_NQR_line_MHz": 4.11}, "Pd": {"Vzz_1e21_V_per_m2": -10.6, "asymmetry": 0.03, "isotope": "105Pd", "quadrupole_coupling_size_MHz": 169, "highest_NQR_line_MHz": 50.6}}}, "ground_state": {"method": "r²SCAN", "program": "our DFT code", "energy_above_hull_meV_per_atom": 57, "magnetic_order": "none"}, "notes_on_the_results": {"notes": ["At Pd, a coarser mesh of k-points may change the gradient by up to a quarter, or by 0.04 × 10²¹ V/m² where it is small.", "Where the asymmetry is near 1, Vzz's sign and axis say little.", "The remaining notes are on the crystal's structure and ground state.", "Another structure of this formula, one built by analogy with a form of Y₃Pd, in space group Pnma, lies 21 meV per atom below the crystal."]}, "run_times": {"this_property": ["Our DFT code, r²SCAN single point with electric field gradients, 2 runs (4 atoms): 6 s (4,608 k-points) and 14 s (11,979 k-points) on 16 vCPUs (AMD EPYC)."]}}